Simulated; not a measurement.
{"formula": "Fe2Pd", "space_group": "Fd-3m", "property": "Bader charges", "method": {"name": "r²SCAN, with Bader's analysis of the density", "program": "our DFT code", "known_error": "In our tests on over 100 crystals, our DFT code's and VASP's mean charges of an element differed by 0.01 e in the median, and by about 0.3 e at most, in perchlorates, where our DFT code's match a calculation with all the electrons."}, "notes": ["A Bader charge is not an oxidation state: in a salt it's usually smaller, and in an alloy it also counts how the atoms share the space.", "Our own script averages the atoms' charges, and gives any maximum of the density on a bond between two like atoms of a non-metal or metalloid to those atoms.", "Electrons between the atoms, as in an electride, count as an atom's unless the density has a maximum there.", "The remaining notes are on the crystal's structure and ground state.", "r²SCAN puts the magnetic metals Cr, Fe and Co too low in energy beside many of their compounds, so one that has been made can seem unstable, most of all where that element is among its competing phases.", "r²SCAN can give a metal moments that are too large, or that the real one lacks, and can choose the wrong order."], "values": {"mean_charges_e": {"Fe": 0.24, "Pd": -0.47}, "mean_basin_volumes_Å3": {"Fe": 11.1, "Pd": 17.0}}, "structure": {"origin_choice": 2, "cell": {"a": 6.792}, "sites": [["Fe", "16c", 0, 0, 0], ["Pd", "8b", 0.375, 0.375, 0.375]], "relaxed_in": "r²SCAN", "starting_structure": "a calculated one from the Open Quantum Materials Database"}, "ground_state": {"method": "r²SCAN", "program": "our DFT code", "energy_above_hull_meV_per_atom": 73, "magnetic_order": "ferromagnetic"}, "run_times": {"this_property": ["Our DFT code, r²SCAN single point with Bader charges (6 atoms, 10×10×10 k-mesh, spin-polarised): 28 s on 4 vCPUs (AMD EPYC)."]}}